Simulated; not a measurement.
{"material": "amorphous SiO₂/largely crystalline HfO₂ with an oxide layer of 75% Al and 25% Ag", "family": "dipole layers between amorphous silica and largely crystalline hafnia", "design": {"dopant": "Al", "codopant": "Ag", "share": 25}, "added_cations_1e14_per_cm2": {"Ag": 1.81, "Al": 5.44}, "method": "Learned potentials made this structure. NEP89 quenched the two films, and PET-MAD relaxed them, and then, with every mass set to 25 u, melted the middle of the stack at 5000 K, held it at 3200 K for 4.5 ps, cooled it to 1400 K in 9 ps and then to 100 K, and relaxed it. r²SCAN at 500 eV (PAW, Γ point, dipole correction) then relaxed it for up to 12 steps, towards 0.12 eV/Å. Atoms tagged 0 stayed where the potentials put them, and those tagged 2 moved as one body. The undoped stacks' and crystalline oxides' values were calculated beforehand in the DFT code, with the same PAW files. A threshold shift is the vacuum step of a blank, which is the same stack with a layer of HfO₂, less this stack's.", "check_against_measurements": "This method missed its check: for six elements, differences between mean shifts were 0.32 V off, where 0.25 was allowed and predicting no change gives 0.44. That supports a large change's direction, and not its size. The other quantities are unchecked. No measured shift was compared for Ag. Measured with Al alone, in other stacks: +40 mV for each 10¹⁴/cm² (Suarez-Segovia et al., IEEE Electron Device Letters), and +0.12 V for 0.56 nm of its oxide (Zheng et al., IEEE Transactions on Electron Devices, 2022).", "limits": "There is no silicon channel, gate metal or fixed charge, and the layer was put at the interface by hand. The potentials have no explicit long-range electrostatics. PET-MAD's energies favour large dipoles more than r²SCAN's do, so it probably exaggerates differences between layers. The slab's free faces can set its gap. The melt's height is fixed by an assumed volume for each oxide, which the added thickness mostly repeats.", "note": "This is one small glass. Its step scatters from glass to glass by 0.6 to 1.2 V, depending on the layer, so only the mean of many is a prediction. A state's shares are as the DFT code divides it among the atoms, and another division would give other shares.", "zero_of_the_shifts": "The blank only adds HfO₂ to HfO₂, which should shift nothing, yet its vacuum step lies 0.26 ± 0.05 V from that of the stack with no layer, for an unknown cause. So the zero of these shifts is unsure by about that much, and those from the blank were mostly more negative than the measured ones.", "threshold_shift_of_all_cells_V": {"mean": -0.353, "standard_error": 0.078, "cells": 125, "mean_from_the_stack_with_no_layer": -0.095}, "r2SCAN": {"vacuum_step_hafnia_less_silica_eV": -0.512, "slab_gap_eV": 3.005, "highest_filled_state_shares": {"Si": 0.0, "O": 0.45, "Hf": 0.03, "Al": 0.01, "Ag": 0.52}, "lowest_empty_state_shares": {"Si": 0.1, "O": 0.5, "Hf": 0.0, "Al": 0.01, "Ag": 0.39}, "threshold_shift_V": -1.793, "largest_force_left_eV_per_angstrom": 0.095, "dopants": {"Ag": {"effective_coordination_number": 3.86, "oxygen_bond_angstrom": 2.415, "share_of_its_oxygens_on_Si": 0.75, "share_of_its_oxygens_on_Hf": 0.25}, "Al": {"effective_coordination_number": 3.93, "oxygen_bond_angstrom": 1.75, "share_of_its_oxygens_on_Si": 0.53, "share_of_its_oxygens_on_Hf": 0.42}}, "Si_O_Si_bridges": 42, "oxygens_on_one_Si": 12, "O_O_bonds": 0}, "structure_from_the_learned_potentials": {"cell_angstrom": [10.5, 10.5, 29.0], "elements": "Si O Si Si Si O O Si O O Si O O O O O Si O Si O O O O Si O Si Si O O O O Si O O O Si Si Si O O O Si Si Si Si O Si O O O O O O Si O O Si O O O O O O O O O Si O O Si O O Hf Hf O O O O Hf O Hf O O O O O O O Hf O O O O Hf Hf O O O Hf Hf O O Hf Hf O O O Hf O O O O O O O Hf Hf O Hf O O O O O O O O Hf O Hf O Hf Hf O O Hf O Hf O Hf O Hf Hf O Al O O O O Ag Al Al Al O O O Al Ag O O Al O", "tags": "000101000001100001110101011000110100001110110110101011000011010011101011212221211122111211212222122122212211221122212211112211121211211221221111111111111111111111", "positions_angstrom": [[4.517, 4.554, 6.418], [3.075, 4.313, 7.112], [4.161, 9.939, 6.436], [8.04, 8.62, 12.932], [8.043, 7.101, 6.501], [4.444, 0.335, 10.362], [4.951, 3.144, 5.762], [3.866, 0.668, 8.916], [1.1, 3.578, 8.779], [8.564, 9.489, 8.867], [5.426, 1.963, 6.779], [10.492, 10.484, 10.482], [9.634, 3.902, 13.336], [9.339, 2.092, 8.507], [1.422, 2.11, 6.671], [8.844, 5.83, 5.905], [1.598, 0.598, 7.252], [2.126, 2.563, 14.176], [4.046, 1.086, 11.725], [8.354, 9.016, 11.355], [9.036, 8.365, 6.563], [4.574, 4.804, 11.711], [6.899, 2.22, 7.345], [5.185, 7.497, 13.544], [2.257, 0.732, 8.73], [9.836, 4.396, 14.918], [9.489, 9.2, 10.219], [7.51, 6.721, 7.999], [4.508, 1.939, 8.133], [8.569, 0.456, 6.61], [2.742, 6.628, 10.52], [1.565, 7.637, 11.134], [5.689, 4.797, 7.525], [5.438, 3.586, 13.947], [2.621, 10.382, 6.216], [6.006, 6.187, 8.298], [9.541, 4.578, 6.62], [8.461, 1.982, 7.126], [4.658, 7.339, 12.036], [5.479, 6.193, 9.818], [0.084, 7.891, 10.252], [9.264, 9.726, 7.4], [5.589, 3.696, 12.372], [4.307, 6.213, 10.96], [1.624, 3.633, 7.226], [2.413, 1.269, 11.5], [1.338, 0.05, 11.404], [5.227, 0.574, 5.964], [0.013, 5.82, 14.851], [0.638, 4.596, 6.361], [8.353, 4.172, 15.527], [5.017, 7.252, 7.577], [2.15, 9.165, 11.193], [4.057, 9.999, 14.458], [9.304, 4.631, 8.254], [4.519, 5.859, 5.428], [5.155, 7.275, 5.95], [0.322, 10.137, 7.444], [5.379, 6.243, 14.483], [4.316, 0.207, 13.044], [6.736, 7.377, 5.566], [6.506, 8.393, 13.348], [4.384, 8.617, 5.529], [4.37, 9.854, 8.075], [1.121, 7.148, 12.582], [9.574, 3.694, 10.706], [8.734, 3.278, 12.124], [8.979, 3.137, 6.104], [4.003, 8.398, 14.254], [10.008, 3.449, 9.139], [5.003, 2.349, 11.712], [8.742, 1.698, 12.291], [3.72, 2.908, 22.052], [1.934, 6.508, 19.308], [8.963, 1.497, 21.567], [3.722, 1.536, 23.527], [1.973, 4.026, 21.75], [3.47, 8.176, 19.904], [0.221, 2.912, 22.048], [1.999, 4.514, 18.369], [5.494, 7.346, 19.232], [2.837, 2.379, 16.957], [5.468, 1.498, 21.566], [3.718, 6.796, 23.498], [3.697, 0.337, 19.171], [6.654, 5.821, 18.821], [1.781, 9.951, 17.603], [1.975, 9.283, 21.738], [7.479, 3.43, 17.092], [5.425, 1.358, 17.551], [7.22, 4.357, 23.571], [0.716, 8.171, 19.811], [3.717, 4.354, 23.572], [0.224, 8.166, 22.018], [5.468, 5.504, 23.136], [8.969, 4.023, 21.756], [0.099, 0.123, 19.636], [3.726, 9.592, 23.556], [8.973, 0.242, 23.144], [0.107, 8.554, 17.118], [5.468, 4.024, 21.76], [0.222, 4.356, 23.565], [7.223, 8.163, 22.023], [3.927, 4.114, 18.053], [0.22, 6.796, 23.49], [5.466, 6.751, 21.544], [1.554, 7.195, 17.51], [0.092, 3.916, 18.374], [5.478, 9.281, 21.741], [1.973, 6.756, 21.54], [4.258, 2.994, 19.654], [5.721, 8.671, 17.735], [7.218, 1.538, 23.528], [0.225, 9.594, 23.556], [0.222, 1.537, 23.518], [9.035, 1.224, 19.534], [3.724, 8.164, 22.02], [7.218, 6.796, 23.499], [5.564, 1.407, 19.535], [10.246, 1.175, 14.93], [3.331, 4.711, 15.824], [0.401, 3.696, 16.032], [8.964, 6.752, 21.541], [7.227, 9.593, 23.562], [7.542, 1.56, 16.14], [5.637, 4.152, 16.751], [7.289, 7.967, 19.99], [1.972, 5.504, 23.129], [0.047, 5.598, 19.529], [7.218, 2.91, 22.053], [10.463, 2.774, 19.953], [8.55, 6.404, 19.279], [8.97, 5.504, 23.131], [5.022, 10.337, 15.697], [7.222, 2.609, 19.81], [5.475, 0.242, 23.145], [1.976, 1.5, 21.565], [3.512, 0.542, 17.131], [8.973, 9.281, 21.739], [1.976, 0.242, 23.142], [2.639, 0.015, 15.097], [1.913, 9.852, 19.644], [6.785, 10.215, 17.1], [8.925, 9.994, 16.96], [0.014, 7.274, 13.956], [7.205, 3.877, 11.967], [0.314, 8.471, 15.184], [9.428, 2.158, 17.714], [9.143, 7.432, 17.768], [9.283, 6.031, 11.221], [4.986, 4.704, 15.167], [9.22, 1.088, 16.325], [9.474, 0.629, 13.401], [8.482, 9.841, 13.856], [7.249, 0.196, 19.006], [8.926, 7.295, 13.162], [1.43, 1.033, 14.313], [2.62, 6.981, 15.584], [3.972, 5.937, 18.808], [0.671, 0.171, 12.911], [2.14, 3.432, 15.642], [8.717, 4.596, 18.139]]}, "structure_after_r2SCAN": {"cell_angstrom": [10.5, 10.5, 29.0], "elements": "Si O Si Si Si O O Si O O Si O O O O O Si O Si O O O O Si O Si Si O O O O Si O O O Si Si Si O O O Si Si Si Si O Si O O O O O O Si O O Si O O O O O O O O O Si O O Si O O Hf Hf O O O O Hf O Hf O O O O O O O Hf O O O O Hf Hf O O O Hf Hf O O Hf Hf O O O Hf O O O O O O O Hf Hf O Hf O O O O O O O O Hf O Hf O Hf Hf O O Hf O Hf O Hf O Hf Hf O Al O O O O Ag Al Al Al O O O Al Ag O O Al O", "tags": "000101000001100001110101011000110100001110110110101011000011010011101011212221211122111211212222122122212211221122212211112211121211211221221111111111111111111111", "positions_angstrom": [[4.517, 4.554, 6.418], [3.075, 4.313, 7.112], [4.161, 9.939, 6.436], [8.065, 8.789, 12.943], [8.043, 7.101, 6.501], [4.449, 0.423, 10.371], [4.951, 3.144, 5.762], [3.866, 0.668, 8.916], [1.1, 3.578, 8.779], [8.564, 9.489, 8.867], [5.426, 1.963, 6.779], [10.485, 10.626, 10.458], [9.592, 4.138, 13.292], [9.339, 2.092, 8.507], [1.422, 2.11, 6.671], [8.844, 5.83, 5.905], [1.598, 0.598, 7.252], [2.105, 2.789, 14.13], [4.031, 1.268, 11.679], [8.398, 9.162, 11.37], [9.036, 8.365, 6.563], [4.526, 4.989, 11.756], [6.899, 2.22, 7.345], [5.18, 7.711, 13.482], [2.257, 0.732, 8.73], [9.839, 4.654, 14.878], [9.513, 9.31, 10.221], [7.51, 6.721, 7.999], [4.508, 1.939, 8.133], [8.569, 0.456, 6.61], [2.73, 6.79, 10.504], [1.586, 7.822, 11.132], [5.689, 4.797, 7.525], [5.414, 3.746, 13.928], [2.621, 10.382, 6.216], [6.006, 6.187, 8.298], [9.541, 4.578, 6.62], [8.461, 1.982, 7.126], [4.645, 7.544, 11.973], [5.463, 6.243, 9.81], [0.121, 8.029, 10.242], [9.264, 9.726, 7.4], [5.561, 3.862, 12.352], [4.292, 6.368, 10.952], [1.624, 3.633, 7.226], [2.402, 1.45, 11.423], [1.326, 0.228, 11.389], [5.227, 0.574, 5.964], [0.106, 6.03, 14.78], [0.638, 4.596, 6.361], [8.355, 4.52, 15.501], [5.017, 7.252, 7.577], [2.157, 9.352, 11.191], [4.069, 10.246, 14.444], [9.304, 4.631, 8.254], [4.519, 5.859, 5.428], [5.155, 7.275, 5.95], [0.322, 10.137, 7.444], [5.362, 6.438, 14.393], [4.307, 0.442, 13.022], [6.736, 7.377, 5.566], [6.519, 8.563, 13.271], [4.384, 8.617, 5.529], [4.37, 9.854, 8.075], [1.138, 7.376, 12.59], [9.571, 3.739, 10.692], [8.695, 3.43, 12.117], [8.979, 3.137, 6.104], [4.039, 8.642, 14.218], [10.008, 3.449, 9.139], [4.975, 2.541, 11.625], [8.692, 1.864, 12.351], [3.702, 3.28, 22.026], [1.923, 6.869, 19.293], [8.945, 1.869, 21.541], [3.704, 1.908, 23.501], [1.955, 4.398, 21.724], [3.458, 8.543, 19.879], [0.203, 3.284, 22.022], [1.98, 4.862, 18.281], [5.477, 7.696, 19.215], [2.844, 2.662, 16.903], [5.45, 1.87, 21.54], [3.7, 7.168, 23.472], [3.686, 0.712, 19.157], [6.644, 6.197, 18.752], [1.774, 10.298, 17.595], [1.957, 9.655, 21.712], [7.481, 3.794, 17.086], [5.421, 1.655, 17.519], [7.202, 4.729, 23.545], [0.715, 8.548, 19.771], [3.699, 4.726, 23.547], [0.205, 8.538, 21.993], [5.45, 5.876, 23.11], [8.951, 4.395, 21.73], [0.088, 0.5, 19.616], [3.708, 9.964, 23.531], [8.955, 0.614, 23.118], [0.114, 8.916, 17.119], [5.45, 4.396, 21.735], [0.204, 4.728, 23.539], [7.205, 8.535, 21.997], [3.903, 4.476, 18.003], [0.202, 7.168, 23.464], [5.448, 7.123, 21.518], [1.56, 7.548, 17.488], [0.077, 4.284, 18.373], [5.46, 9.653, 21.716], [1.954, 7.128, 21.514], [4.248, 3.366, 19.595], [5.689, 9.045, 17.726], [7.2, 1.91, 23.502], [0.206, 9.966, 23.531], [0.204, 1.909, 23.492], [9.019, 1.587, 19.523], [3.706, 8.536, 21.994], [7.2, 7.168, 23.473], [5.55, 1.78, 19.508], [10.246, 1.405, 14.924], [3.308, 4.974, 15.742], [0.38, 3.916, 15.976], [8.946, 7.124, 21.515], [7.209, 9.965, 23.536], [7.553, 1.92, 16.125], [5.622, 4.462, 16.714], [7.269, 8.328, 19.96], [1.954, 5.876, 23.103], [0.05, 5.961, 19.513], [7.2, 3.282, 22.028], [10.445, 3.144, 19.939], [8.541, 6.772, 19.257], [8.952, 5.876, 23.105], [5.043, 10.627, 15.653], [7.202, 2.993, 19.767], [5.457, 0.614, 23.12], [1.958, 1.872, 21.539], [3.526, 0.837, 17.108], [8.955, 9.653, 21.713], [1.958, 0.614, 23.117], [2.641, 0.24, 15.07], [1.908, 10.242, 19.64], [6.794, 10.563, 17.102], [8.946, 10.365, 16.972], [0.057, 7.533, 13.988], [7.174, 4.038, 11.932], [0.319, 8.754, 15.182], [9.401, 2.537, 17.709], [9.15, 7.797, 17.754], [9.486, 6.108, 11.417], [4.967, 4.915, 15.11], [9.224, 1.456, 16.331], [9.463, 0.804, 13.437], [8.474, 10.013, 13.872], [7.239, 0.565, 19.005], [8.96, 7.483, 13.213], [1.426, 1.257, 14.306], [2.715, 7.28, 15.644], [3.954, 6.276, 18.805], [0.664, 0.389, 12.892], [2.126, 3.684, 15.587], [8.72, 4.982, 18.104]]}, "run_times": ["melt and quench of 2 cells with the learned potential PET-MAD, 64 runs (162 atoms): 2,179 to 6,500 s each on 4 vCPUs (AMD EPYC, Intel Xeon).", "r²SCAN relaxation, 127 runs (162 atoms): 92 to 948 s each on 16 vCPUs (AMD EPYC, Intel Xeon).", "HSE06 single point, 4 runs (162 atoms): 328 to 1,134 s each on 16 vCPUs (AMD EPYC, Intel Xeon)."]}